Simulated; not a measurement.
{"series": "AlHBr* → AlBr* + H*, on the clean faces of conductors", "what_changes": "the face", "about": "These values are gathered from the members' own records, and the series may have further members that aren't given here. A pair of members is compared in the methods that have both. The methods disagree on it if two put it in opposite orders, each by more than any stated margin, and it's otherwise too close to tell if one is within that margin. Signs are counted likewise. A percentage is null where the mean size is within the margin. Agreement between methods doesn't show that they're right.", "quantities": [{"quantity": "the reaction's energy, in eV", "methods_and_checks": ["Plane-wave PAW DFT. rev-vdW-DF2 made the structures and vibrations, from starts that learned potentials proposed, and r²SCAN+rVV10, optB88-vdW and RPBE are single points on those structures. optB88-vdW is close kin to rev-vdW-DF2, so their agreement shows little, and RPBE has no dispersion, so it binds large fragments too weakly. A star marks what is adsorbed. Each fragment is alone in its cell on a clean face, where a film that grows is crowded and rough. Energies are electronic, with no zero-point energy unless they say so. Against 9 binding energies of H, O and small molecules on Ru, Rh and Ir, derived from measurements, the mean absolute error was 0.33 eV (29% of the mean size) in rev-vdW-DF2, 0.49 (43%) in r²SCAN+rVV10, 0.33 (29%) in optB88-vdW and 0.29 (25%) in RPBE. In rev-vdW-DF2, all of them were too strong. RPBE's error is mostly that of NH₃ and two alkanes, which it binds too weakly or not at all. In rev-vdW-DF2, 7 differences between them of over 0.2 eV (0.61 on average) were 25% off, and 100% had the right sign. So rev-vdW-DF2 missed our pass mark (0.2 eV and 25%, with differences under 50% off and 85% right in sign). Trends between faces are barely tested. No measured case had a halogen, a precursor or a large ligand, or was on Mo or a compound. In all 26 whole reactions that were checked against tabulated enthalpies (of metal halides, carbonyls and RuO₄), all four methods put the way from the gaseous precursor to the film too far uphill, by a mean 1.6 to 1.9 eV a molecule (47% to 57% of the mean size). Their spread doesn't show this error, and how it's shared among the steps is unknown."], "members": [{"member": "Al₃Sc(111)", "rev-vdW-DF2": -0.13, "r²SCAN+rVV10": -0.28, "optB88-vdW": -0.1, "RPBE": -0.22}, {"member": "Al₃Ta(110)", "note": "AlBr* moves an atom of the slab by 0.83 Å, so it doesn't simply lie on the face as that was cut.", "rev-vdW-DF2": 0.58, "r²SCAN+rVV10": 0.75, "optB88-vdW": 0.58, "RPBE": 0.66}, {"member": "Al₃Ti(110)", "rev-vdW-DF2": 0.05, "r²SCAN+rVV10": 0.07, "optB88-vdW": 0.09, "RPBE": 0.11}, {"member": "D0₂₃-ZrAl₃(110)", "rev-vdW-DF2": 0.1, "r²SCAN+rVV10": 0.04, "optB88-vdW": 0.13, "RPBE": 0.08}, {"member": "Mo(110)", "note": "AlHBr* is 0.15 eV higher in rev-vdW-DF2 in the lowest pose found with no bond past the usual limit.", "rev-vdW-DF2": -0.22, "r²SCAN+rVV10": -0.27, "optB88-vdW": -0.23, "RPBE": -0.55}, {"member": "W(110)", "r²SCAN+rVV10": -0.22, "optB88-vdW": -0.14}, {"member": "γ-TiAl(110)", "rev-vdW-DF2": -0.51, "r²SCAN+rVV10": -0.55, "optB88-vdW": -0.47, "RPBE": -0.42}]}, {"quantity": "the barrier, as the rise from the reactants to the highest of them, the top and the products, in eV", "methods_and_checks": ["Plane-wave PAW DFT. rev-vdW-DF2 made the structures and vibrations, from starts that learned potentials proposed, and r²SCAN+rVV10, optB88-vdW and RPBE are single points on those structures. optB88-vdW is close kin to rev-vdW-DF2, so their agreement shows little, and RPBE has no dispersion, so it binds large fragments too weakly. A star marks what is adsorbed. Each fragment is alone in its cell on a clean face, where a film that grows is crowded and rough. Energies are electronic, with no zero-point energy unless they say so. Against 15 barriers of small molecules on Ru, Rh, Ir and NiAl, derived from measurements (three are those of functionals that match molecular beams, one of them RPBE), the mean absolute error was 0.41 eV (46% of the mean size) in rev-vdW-DF2, 0.50 (55%) in r²SCAN+rVV10, 0.35 (39%) in optB88-vdW and 0.16 (18%) in RPBE. On average rev-vdW-DF2 put the 7 from the gas 0.56 eV (77%) too low, the 5 splittings on the surface 0.29 eV (31%) too low and the 3 recombinations 0.28 eV (22%) too high. In rev-vdW-DF2, 29 differences between them of over 0.2 eV (0.87 on average) were 58% off, and 86% had the right sign. So rev-vdW-DF2 missed our pass mark (0.2 eV and 25%, with differences under 50% off and 85% right in sign). RPBE met it. Trends between faces are barely tested. No measured case had a halogen, a precursor or a large ligand, or was on Mo or a silicide. In all 26 whole reactions that were checked against tabulated enthalpies (of metal halides, carbonyls and RuO₄), all four methods put the way from the gaseous precursor to the film too far uphill, by a mean 1.6 to 1.9 eV a molecule (47% to 57% of the mean size). Their spread doesn't show this error, and how it's shared among the steps is unknown."], "members": [{"member": "Al₃Sc(111)", "rev-vdW-DF2": 0.4, "r²SCAN+rVV10": 0.31, "optB88-vdW": 0.44, "RPBE": 0.33}, {"member": "Al₃Ta(110)", "note": "AlBr* moves an atom of the slab by 0.83 Å, so it doesn't simply lie on the face as that was cut.", "rev-vdW-DF2": 0.58, "r²SCAN+rVV10": 0.75, "optB88-vdW": 0.58, "RPBE": 0.66}, {"member": "Al₃Ti(110)", "rev-vdW-DF2": 0.36, "r²SCAN+rVV10": 0.41, "optB88-vdW": 0.37, "RPBE": 0.35}, {"member": "D0₂₃-ZrAl₃(110)", "rev-vdW-DF2": 0.27, "r²SCAN+rVV10": 0.31, "optB88-vdW": 0.29, "RPBE": 0.26}, {"member": "Mo(110)", "note": "AlHBr* is 0.15 eV higher in rev-vdW-DF2 in the lowest pose found with no bond past the usual limit.", "optB88-vdW": 0.15, "RPBE": 0.0}, {"member": "W(110)", "rev-vdW-DF2": 0.25, "r²SCAN+rVV10": 0.33, "optB88-vdW": 0.34, "RPBE": 0.68}, {"member": "γ-TiAl(110)", "note": "In DFT a rough band between a minimum of the reactants and one of the products showed no saddle above both, so the top is the highest minimum on it.", "rev-vdW-DF2": 0.06, "r²SCAN+rVV10": 0.09, "optB88-vdW": 0.1, "RPBE": 0.15}]}]}